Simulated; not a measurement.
{"title": "On HfF₄(100), one Hf atom takes 2 H in exchange for the surface's halide", "sort": "ligand exchange", "process": "A model of a step in thermal atomic layer etching. Materials and reagents are varied systematically, so this pair needn't be a known or workable etch.", "surface": "HfF₄(100). The reacting atom is one of the top Hf atoms, chosen for its low coordination. It starts with 6 F as neighbours, of which 1 F is terminal.", "notation": "Each energy is that of its equation's right side less the left, so it's negative where energy is released. What isn't in square brackets is a gas.", "series": [{"series": "On fluorides and fluorinated surfaces, a metal atom takes 2 H in exchange for the surface's halide", "what_changes": "the surface", "here": "HfF₄(100)"}, {"series": "On surfaces of HfF₄, a metal atom takes 2 H in exchange for the surface's halide", "what_changes": "the face or the site", "here": "HfF₄(100)"}, {"series": "On HfF₄(100), one Hf atom takes 2 of an anionic ligand in exchange for the surface's halide", "what_changes": "the ligand", "here": "H"}, {"series": "On HfF₄(100), one Hf atom takes one H after another", "what_changes": "their number", "here": 2}], "method": {"slab": "The slab was cut from the crystal, at r²SCAN+rVV10's lattice, as a stoichiometric and nonpolar one whose ending the learned potential PET-MAD chose. Both its sides were relaxed in r²SCAN+rVV10 before its lowest atoms were held. For this record DFT relaxed all but the 54 held atoms of the slab's 160 (Hf₃₂F₁₂₈), in a periodic cell of 12.51 by 12.51 Å at 104° (1.52 nm²) that is 32.5 Å high.", "dft": "Plane-wave PAW DFT in our DFT code, with a cutoff of 570 eV (around which the plane waves fade out), the Γ point alone, Gaussian smearing of 0.02 eV and a dipole correction. Each gas is one molecule in a box, at the same cutoff. Structures were converged on r²SCAN+rVV10's own forces, to 0.03 eV/Å unless a doubt says otherwise, by our optimiser, in which a learned potential only chooses the next point. Each energy is then a single point with a search for lower electronic states, magnetic ones included. The values in HSE06-D3(BJ), rev-vdW-DF2, RPBE and ωB97M-V are such single points on r²SCAN+rVV10's structures, and not those methods' own minima or saddles. RPBE has no dispersion term, so can put a state that dispersion binds, as it does a large adsorbed molecule, far too high.", "search": "Each changed surface was searched with the potential PET-MAD-S 1.6, learned from r²SCAN without spin, with D3(BJ) added, in 144 to 480 relaxations from random starts, short hot dynamics, ligands placed anew and hops of anions. Only forms in which every ligand is whole and bonded to the reacting atom, and no other metal atom has moved by over 1.6 Å, were counted. Those counts include a deeper search, from new starts and with more moves of anions, for the surface with 2 H on its Hf atom and 2 F fewer and the surface without its Hf atom and 4 F. The vacancy was also searched without the limit on moves, which gained 0.1 eV at most. More starts were then made from these states' forms and their relatives' (with other ligands, or more or fewer, on this slab or a like one), and most were first relaxed and ranked with a second learned potential. Such a start led DFT to the given form of [the surface with 1 H on its Hf atom and 1 F fewer]. This record's counts and times leave out that ranking, and the starts that weren't kept. Molecules' shapes and spins were searched with the learned potential OrbMol-v2. DFT relaxed the lowest one or few of each, and its own lowest is given. A lower form may exist.", "crystal": "The bulk crystal is HfF₄ in the space group C2/c, relaxed in r²SCAN+rVV10, with a 3×3×4 mesh of k-points."}, "known_errors": ["This sort missed our check against the temperatures at which chlorosilanes and TiCl₄ begin to etch fluoride powders, which tests only an order. Over 17 cases, the energy of an atom's whole removal from one flat face in r²SCAN+rVV10 put 28 of 38 like pairs (74%) in the measured order, where the mark was 75% and chance gives 50%. Those cases rest on seven slabs, and no other ligand or sort of surface was tested.", "A search with twice the effort and another seed led DFT to a form of one of the changed surfaces over 0.1 eV lower in 11 of 46 repeated cases (by up to 1.33 eV). Those repeats were made without any deeper search. On halides, slabs with 1.5 to 2.1 times the atoms changed 12 cases' energies by 0.076 eV on average (2.1% of their mean size), and by at most 0.22. VASP, on the same structures and where it found the same total moments, changed 26 cases' energies by 0.035 eV on average (1.3% of their mean size), and by at most 0.18. A finer k-mesh changed 24 cases' energies by 0.007 eV on average (0.2% of their mean size), and by at most 0.08.", "With two or more ligands on the atom, one search alone can miss a far lower form. ", "Molecules and crystals passed our check of the changes between like cases, against measured or tabulated enthalpies, which include the vibrations that these energies lack. r²SCAN+rVV10's mean errors, with their shares of the enthalpies' mean size, were 0.17 eV (5%) for 19 sublimations of halides, 0.10 eV (9%) for 13 gaseous dimers and adducts, 0.31 eV (33%) for 9 gas reactions that each exchange two to four F for Cl (half of it from InF₃ alone) and 0.33 eV (35%) for 4 reactions that form gaseous acetylacetonates. In the first two groups its values mostly lie above the enthalpies. On r²SCAN+rVV10's structures the four shares were 4, 8, 50 and 52% in HSE06-D3(BJ); 11, 10, 39 and 46% in rev-vdW-DF2; 43, 42, 41 and 53% in RPBE; 4, 5, 35 and 24% in ωB97M-V.", "Energies are electronic ones, extrapolated to no smearing, with no zero-point, thermal or entropy terms and no spin–orbit coupling. They hold for this slab and coverage, and the slab's size wasn't varied for this case.", "These are differences between minima. No barrier was calculated, nor any decomposition of the ligands, and each gas is the one written molecule, though some would condense or form larger ones."], "values": [{"quantity": "energy to take up the last ligand from its acid", "definition": "[the surface with 1 H on its Hf atom and 1 F fewer] + H₂ → [the surface with 2 H on its Hf atom and 2 F fewer] + HF", "eV": {"r²SCAN+rVV10": 2.27, "HSE06-D3(BJ)": 1.98, "rev-vdW-DF2": 2.07, "RPBE": 1.78, "ωB97M-V": 2.17}, "agreement": "The 4 methods with dispersion agree on the sign, and span 0.29 eV, or 13% of r²SCAN+rVV10's value. RPBE, without dispersion, has the same sign as r²SCAN+rVV10."}, {"quantity": "energy for the atom to leave with its ligands", "definition": "[the surface with 2 H on its Hf atom and 2 F fewer] → [the surface without its Hf atom and 4 F] + HfH₂F₂", "eV": {"r²SCAN+rVV10": 3.6, "HSE06-D3(BJ)": 3.31, "rev-vdW-DF2": 2.82, "RPBE": 1.16, "ωB97M-V": 3.57}, "agreement": "The 4 methods with dispersion agree on the sign, and span 0.78 eV, or 22% of r²SCAN+rVV10's value. RPBE, without dispersion, has the same sign as r²SCAN+rVV10."}, {"quantity": "energy for the atom to leave as its plain halide", "definition": "[the starting surface] → [the surface without its Hf atom and 4 F] + HfF₄", "eV": {"r²SCAN+rVV10": 3.65, "HSE06-D3(BJ)": 3.23, "rev-vdW-DF2": 2.69, "RPBE": 0.81, "ωB97M-V": 3.69}, "agreement": "The 4 methods with dispersion agree on the sign, and span 1.00 eV, or 27% of r²SCAN+rVV10's value. RPBE, without dispersion, has the same sign as r²SCAN+rVV10."}, {"quantity": "energy of the whole removal from this site", "definition": "[the starting surface] + 2 H₂ → [the surface without its Hf atom and 4 F] + HfH₂F₂ + 2 HF", "eV": {"r²SCAN+rVV10": 8.15, "HSE06-D3(BJ)": 7.33, "rev-vdW-DF2": 7.07, "RPBE": 4.97, "ωB97M-V": 7.88}, "agreement": "The 4 methods with dispersion agree on the sign, and span 1.08 eV, or 13% of r²SCAN+rVV10's value. RPBE, without dispersion, has the same sign as r²SCAN+rVV10."}, {"quantity": "energy of the whole removal from the bulk crystal", "definition": "[one Hf atom's share of the bulk crystal] + 2 H₂ → HfH₂F₂ + 2 HF", "eV": {"r²SCAN+rVV10": 7.23, "HSE06-D3(BJ)": 6.48, "rev-vdW-DF2": 6.35, "RPBE": 4.65, "ωB97M-V": 6.97}, "agreement": "The 4 methods with dispersion agree on the sign, and span 0.88 eV, or 12% of r²SCAN+rVV10's value. RPBE, without dispersion, has the same sign as r²SCAN+rVV10."}, {"quantity": "energy to take up the last ligand from another reagent", "definition": "[the surface with 1 H on its Hf atom and 1 F fewer] + SiH₄ → [the surface with 2 H on its Hf atom and 2 F fewer] + SiH₃F", "eV": {"r²SCAN+rVV10": 1.11, "HSE06-D3(BJ)": 0.98, "rev-vdW-DF2": 0.97, "RPBE": 0.81, "ωB97M-V": 1.07}, "agreement": "The 4 methods with dispersion agree on the sign, and span 0.14 eV, or 13% of r²SCAN+rVV10's value. RPBE, without dispersion, has the same sign as r²SCAN+rVV10."}, {"quantity": "energy of the whole removal from this site by that reagent", "definition": "[the starting surface] + 2 SiH₄ → [the surface without its Hf atom and 4 F] + HfH₂F₂ + 2 SiH₃F", "eV": {"r²SCAN+rVV10": 5.84, "HSE06-D3(BJ)": 5.33, "rev-vdW-DF2": 4.87, "RPBE": 3.02, "ωB97M-V": 5.67}, "agreement": "The 4 methods with dispersion agree on the sign, and span 0.97 eV, or 17% of r²SCAN+rVV10's value. RPBE, without dispersion, has the same sign as r²SCAN+rVV10."}], "notes": ["In the search for the surface with 1 H on its Hf atom and 1 F fewer, the learned potential met a form 1.54 eV below the given one, in which a ligand broke up or bonded to another atom than a metal's, and which DFT didn't calculate. That potential is unreliable where electrons pass to such a metal: it put a hydride on ZrF₄ 2.2 eV lower with its H moved to an F, which in r²SCAN+rVV10 is 2.7 eV higher.", "In the search for the surface with 2 H on its Hf atom and 2 F fewer, the learned potential met a form 3.18 eV below its own lowest, in which a ligand broke up or bonded to another atom than a metal's, and which DFT didn't calculate. That potential is unreliable where electrons pass to such a metal: it put a hydride on ZrF₄ 2.2 eV lower with its H moved to an F, which in r²SCAN+rVV10 is 2.7 eV higher.", "With 2 H, a form with a ligand on a neighbouring atom may lie lower.", "With 2 H, 1 H lies under the surface, and no way there was calculated. So that state's energy isn't that of binding on top."], "states": {"about": "All of these are r²SCAN+rVV10's, unless a key names another method. An atom's number is its place in the cell, and a bonded neighbour is any atom within about 1.3 times the sum of the covalent radii. A slab's gap and edges are those of the whole thin slab at its k-points, surface states and underside included, so they aren't the material's own. Where a molecule has no bound empty level, its LUMO is a state of its box. The dipole is the whole cell's, and is positive where its positive end is on top. Numbers differ from state to state. Positions are those of the reacting atom, its ligands and their bonded neighbours, or of the atoms around a vacancy, with the vacuum along +z.", "each": [{"state": "the starting surface", "formula": "Hf₃₂F₁₂₈", "bonded_neighbours_Å": {"Hf30": "F148 1.87, F128 2.01, F134 2.02, F117 2.02, F139 2.04, F109 2.11"}, "bonds_that_tie_it_to_the_surface_Å": {"Hf30": [2.01, 2.02, 2.02, 2.04, 2.11]}, "bader_charges_e": {"Hf30": 2.91}, "gap_eV": {"r²SCAN+rVV10": 6.05, "HSE06-D3(BJ)": 7.61}, "band_edges_from_the_vacuum_eV": {"r²SCAN+rVV10": {"highest_filled": -10.83, "lowest_empty": -4.78}, "HSE06-D3(BJ)": {"highest_filled": -11.99, "lowest_empty": -4.38}}, "dipole_e_Å": 0.0, "positions_Å": "Hf30 4.20 6.51 17.83; F109 5.38 6.00 16.17; F117 4.10 4.52 18.15; F128 5.95 7.34 18.35; F134 3.69 8.34 17.14; F139 2.76 6.08 16.46; F148 3.32 6.80 19.46"}, {"state": "the surface with 1 H on its Hf atom and 1 F fewer", "formula": "Hf₃₂HF₁₂₇", "other_starts_relaxed_by_dft_lie_higher_by_eV": [0.08, 0.11, 0.13, 0.25], "bonded_neighbours_Å": {"Hf30": "H160 1.84, F147 1.87, F139 2.12, F134 2.13, F109 2.15, F117 2.18, F128 2.19"}, "bonds_that_tie_it_to_the_surface_Å": {"Hf30": [2.12, 2.13, 2.15, 2.18, 2.19]}, "ligands'_bonds_to_metal_atoms_Å": ["H: H160–Hf30 1.84"], "rise_from_its_starting_place_Å": 0.06, "bader_charges_e": {"Hf30": 2.76, "H160": -0.53}, "gap_eV": {"r²SCAN+rVV10": 3.36, "HSE06-D3(BJ)": 4.42}, "dipole_e_Å": -0.01}, {"state": "the surface with 2 H on its Hf atom and 2 F fewer", "formula": "Hf₃₂H₂F₁₂₆", "other_starts_relaxed_by_dft_lie_higher_by_eV": [0.08, 0.1, 0.12, 0.23], "bonded_neighbours_Å": {"Hf30": "H159 1.84, H160 2.04, F134 1.87, F139 2.11, F109 2.16, F141 2.17, F117 2.23"}, "bonds_that_tie_it_to_the_surface_Å": {"Hf30": [2.11, 2.16, 2.17, 2.23]}, "ligands'_bonds_to_metal_atoms_Å": ["H: H159–Hf30 1.84", "H: H160–Hf29 1.95, H160–Hf30 2.04"], "rise_from_its_starting_place_Å": 0.01, "bader_charges_e": {"Hf30": 2.68, "H159": -0.52, "H160": -0.57, "sum over the ligands": -1.09}, "gap_eV": {"r²SCAN+rVV10": 3.17, "HSE06-D3(BJ)": 4.21}, "band_edges_from_the_vacuum_eV": {"r²SCAN+rVV10": {"highest_filled": -7.96, "lowest_empty": -4.79}, "HSE06-D3(BJ)": {"highest_filled": -8.59, "lowest_empty": -4.38}}, "dipole_e_Å": -0.01, "positions_Å": "Hf29 2.67 10.10 16.97; Hf30 4.21 6.62 17.84; F109 5.39 6.09 16.11; F117 3.43 4.57 18.26; F134 3.20 7.07 19.34; F139 2.83 6.07 16.34; F141 5.68 8.20 18.06; H159 5.65 5.79 18.62; H160 3.54 8.35 17.00"}, {"state": "H₂", "formula": "H₂", "bonded_neighbours_Å": {"H1": "H2 0.74"}, "bader_charges_e": {"H1": 0.0, "H2": 0.0}}, {"state": "HF", "formula": "HF", "bonded_neighbours_Å": {"H1": "F2 0.92"}, "bader_charges_e": {"H1": 0.72, "F2": -0.72}}, {"state": "the surface without its Hf atom and 4 F", "formula": "Hf₃₁F₁₂₄", "other_starts_relaxed_by_dft_lie_higher_by_eV": [0.05, 0.13, 0.31], "bonded_neighbours_Å": {"F136": "Hf30 1.91", "F115": "Hf24 1.88", "Hf21": "F126 1.88, F138 1.89, F108 2.01, F109 2.11, F125 2.13, F112 2.14", "Hf24": "F115 1.88, F140 1.89, F141 2.03, F116 2.07, F121 2.11, F130 2.13", "Hf29": "F143 1.86, F129 2.03, F123 2.05, F128 2.06, F127 2.06, F137 2.08", "Hf22": "F52 2.02, F50 2.03, F112 2.04, F53 2.04, F45 2.08, F118 2.08, F111 2.09", "F126": "Hf21 1.88", "Hf25": "F139 1.88, F131 1.91, F122 2.13, F141 2.14, F117 2.15, F114 2.16, F108 2.20"}, "gap_eV": {"r²SCAN+rVV10": 5.8, "HSE06-D3(BJ)": 7.39}, "dipole_e_Å": -0.1, "positions_Å": "Hf21 -1.84 -3.47 17.81; Hf22 -2.16 -6.42 15.01; Hf24 2.93 2.53 17.92; Hf25 -0.41 0.39 17.89; Hf29 2.57 10.26 16.90; F115 2.97 4.06 19.01; F126 -1.27 -4.56 19.22; F136 2.88 6.15 16.21"}, {"state": "HfH₂F₂", "formula": "HfH₂F₂", "bonded_neighbours_Å": {"Hf1": "H3 1.83, H2 1.83, F4 1.87, F5 1.87"}, "bader_charges_e": {"Hf1": 2.47, "H2": -0.55, "H3": -0.55, "F4": -0.69, "F5": -0.69}, "homo_lumo_gap_eV": {"r²SCAN+rVV10": 5.05, "HSE06-D3(BJ)": 5.98}, "positions_Å": "Hf1 8.06 8.18 8.09; H2 7.52 9.38 6.81; H3 6.65 7.70 9.14; F4 9.35 9.01 9.17; F5 8.71 6.65 7.23"}, {"state": "HfF₄", "formula": "HfF₄", "bonded_neighbours_Å": {"Hf1": "F5 1.89, F2 1.89, F4 1.89, F3 1.89"}, "bader_charges_e": {"Hf1": 2.78, "F5": -0.69}}, {"state": "SiH₄", "formula": "SiH₄", "bonded_neighbours_Å": {"Si1": "H2 1.48, H4 1.48, H3 1.48, H5 1.48"}, "bader_charges_e": {"Si1": 2.77, "H5": -0.69}}, {"state": "SiH₃F", "formula": "SiH₃F", "bonded_neighbours_Å": {"Si1": "H3 1.48, H2 1.48, H4 1.48, F5 1.60"}, "bader_charges_e": {"Si1": 2.96, "H4": -0.7, "F5": -0.87}}]}, "run_times": ["r²SCAN+rVV10 relaxation in our DFT code, with the learned potential PET-MAD choosing the steps, 19 runs (155 to 160 atoms): 59 to 359 s each on 16 vCPUs (AMD EPYC, AMD EPYC 9755, Intel Xeon).", "r²SCAN+rVV10 single point in our DFT code, with a search for lower electronic states, 19 runs (155 to 160 atoms): 144 to 405 s each on 16 vCPUs (AMD EPYC, AMD EPYC 9755, Intel Xeon).", "search for low forms with the learned potential PET-MAD and D3(BJ), 5 runs (155 to 160 atoms): 1,846 to 5,680 s each on 16 vCPUs (AMD EPYC, Intel Xeon).", "search for low forms with the learned potential PET-MAD and D3(BJ), 3 runs (155 to 160 atoms): 2,916 to 3,122 s each on 32 vCPUs (AMD EPYC).", "rev-vdW-DF2 single point in our DFT code, with a search for lower electronic states, 5 runs (155 to 160 atoms): 68 to 173 s each on 16 vCPUs (AMD EPYC, AMD EPYC 9755).", "RPBE single point in our DFT code, with a search for lower electronic states, 5 runs (155 to 160 atoms): 55 to 175 s each on 16 vCPUs (AMD EPYC, AMD EPYC 9755, Intel Xeon).", "HSE06-D3(BJ) single point in our DFT code, with a search for lower electronic states, 2 runs (155 to 160 atoms): 26 to 29 s each on one H200.", "ωB97M-V single point in our DFT code, with a search for lower electronic states, 2 runs (155 to 160 atoms): 72 to 75 s each on one H200.", "HSE06-D3(BJ) single point in our DFT code, with a search for lower electronic states, 2 runs (155 to 160 atoms): 25 to 26 s each on one H100.", "ωB97M-V single point in our DFT code, with a search for lower electronic states, 2 runs (155 to 160 atoms): 77 to 84 s each on one H100.", "HSE06-D3(BJ) single point in our DFT code, with a search for lower electronic states (160 atoms): 677 s on 16 vCPUs (AMD EPYC).", "a run of our DFT code that needed more memory (160 atoms): 1,520 s on 16 vCPUs (Intel Xeon).", "ωB97M-V single point in our DFT code, with a search for lower electronic states (160 atoms): 1,889 s on 32 vCPUs (AMD EPYC).", "search for a molecule's low forms with the learned potential OrbMol-v2, 6 runs (2 to 5 atoms): 13 to 18 s each on 8 vCPUs (AMD EPYC, Intel Xeon).", "r²SCAN+rVV10 relaxation of a molecule in our DFT code, with the learned potential OrbMol-v2 choosing the steps, 6 runs (2 to 5 atoms): 10 to 37 s each on 16 vCPUs (AMD EPYC).", "r²SCAN+rVV10 single point of a molecule in our DFT code, with a search for lower electronic states, 6 runs (2 to 5 atoms): 32 to 86 s each on 8 vCPUs (AMD EPYC).", "rev-vdW-DF2 single point of a molecule in our DFT code, with a search for lower electronic states, 6 runs (2 to 5 atoms): 16 to 49 s each on 8 vCPUs (AMD EPYC).", "RPBE single point of a molecule in our DFT code, with a search for lower electronic states, 6 runs (2 to 5 atoms): 8 to 29 s each on 8 vCPUs (AMD EPYC).", "HSE06-D3(BJ) single point of a molecule in our DFT code, with a search for lower electronic states, 5 runs (2 to 5 atoms): 19 to 56 s each on 8 vCPUs (AMD EPYC).", "ωB97M-V single point of a molecule in our DFT code, with a search for lower electronic states, 4 runs (2 to 5 atoms): 66 to 215 s each on 8 vCPUs (AMD EPYC).", "a run of our DFT code that needed more memory (5 atoms): 81 s on 8 vCPUs (AMD EPYC).", "ωB97M-V single point of a molecule in our DFT code, with a search for lower electronic states (5 atoms): 18 s on one H200.", "HSE06-D3(BJ) single point of a molecule in our DFT code, with a search for lower electronic states (5 atoms): 11 s on one H200.", "ωB97M-V single point of a molecule in our DFT code, with a search for lower electronic states (5 atoms): 17 s on one H100.", "r²SCAN+rVV10 single point of the bulk crystal in our DFT code, with a search for lower electronic states (30 atoms): 32 s on 16 vCPUs (AMD EPYC).", "rev-vdW-DF2 single point of the bulk crystal in our DFT code, with a search for lower electronic states (30 atoms): 13 s on 16 vCPUs (AMD EPYC).", "RPBE single point of the bulk crystal in our DFT code, with a search for lower electronic states (30 atoms): 12 s on 16 vCPUs (AMD EPYC).", "HSE06-D3(BJ) single point of the bulk crystal in our DFT code, with a search for lower electronic states (30 atoms): 26 s on one H200.", "ωB97M-V single point of the bulk crystal in our DFT code, with a search for lower electronic states (30 atoms): 43 s on one H200."]}